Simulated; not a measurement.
{"formula": "Ag3In(PO4)2", "space_group": "C2/m", "property": "point defect", "of": {"defect": "O vacancy", "site_is_one_of": [["O", "4i", 0.2384, 0, 0.4528], ["O", "4i", 0.2415, 0, 0.109], ["O", "8j", 0.0544, 0.274, 0.7032]]}, "method": {"name": "r²SCAN supercell at one k-point, searched from several starting structures in PBEsol, corrected for its size, and set against HSE06's band edges", "program": "VASP 6.6.1, with our DFT code for the band edges and the permittivity, and pydefect 0.10.1 for the correction", "known_error": "Seven anion vacancies' levels were 0.6 eV from measured ones on average; formation energies were 0.5 eV off for Schottky and Frenkel pairs, nearly all in halides, and a like calculation of neutral oxygen vacancies was 0.8 eV off."}, "notes": ["The remaining notes are on the crystal's structure and ground state.", "r²SCAN puts Cu's and Ag's filled d levels too high, so such a compound's gap is typically 0.8 to 1.5 eV too narrow, and can close."], "caution": "Some of these results are doubtful; see the notes after them.", "structure": {"cell": {"a": 8.73, "b": 5.52, "c": 7.36, "beta": 94.53}, "sites": [["Ag", "2a", 0, 0, 0], ["Ag", "4i", 0.3378, 0, 0.8298], ["In", "2c", 0, 0, 0.5], ["P", "4i", 0.3386, 0, 0.2926], ["O", "4i", 0.2384, 0, 0.4528], ["O", "4i", 0.2415, 0, 0.109], ["O", "8j", 0.0544, 0.274, 0.7032]], "relaxed_in": "r²SCAN", "starting_structure": "a calculated one from the Materials Project"}, "values": {"stable_charges": null, "transition_levels": null, "formation_energy_with_fermi_level_at_valence_band_top_eV": null, "formation_energy_with_fermi_level_in_mid_gap_eV": null}, "ground_state": {"method": "r²SCAN", "program": "our DFT code", "energy_above_hull_meV_per_atom": 5, "magnetic_order": "none"}, "notes_on_the_results": {"notes": ["By its imaginary polar vibration the perfect crystal would distort at 0 K, and these numbers are for the undistorted form.", "Charges from +2 to 0 were calculated, in a supercell of 112 atoms whose images lie 11.0 Å apart. There, at one k-point, VASP relaxed six defect structures with PBEsol, and then, with r²SCAN, the best at each charge that the defect held. A relaxation stops, often at its first step in the second functional, once it is predicted to gain under 4 meV more in the first or 8 meV in the second, and that gain is counted. One that runs out of steps may have up to 50 meV left. The size correction (after Kumagai and Oba) uses a static permittivity taken as 8 to 28 by axis. In our DFT code's perturbation theory with r²SCAN a polar vibration is imaginary, at 24i cm⁻¹, so the crystal has no static permittivity of its own, and that vibration is taken as real and very soft.", "The band edges are HSE06's, by our DFT code, 3.0 eV apart. Aligned by the mean electrostatic potential, HSE06's valence-band top lies 0.89 eV below r²SCAN's, and its conduction-band bottom 0.36 eV above r²SCAN's, whose gap is 1.74 eV with the supercell's settings. Unless it is said below, a deep level stays put while those edges move, so its depth changes by that edge's shift.", "The defect's levels aren't settled, since at a charge of +2 and +1 the whole cell rearranged. Started from the same rearrangement, the perfect supercell falls by 1.54 eV in PBEsol, so the crystal itself isn't stable as it stands.", "The study goes on without counting those runs of the defect, so none of the numbers below is settled. That leaves no calculated state at a charge of +2 and +1, though one there may be stable. It may lie far lower, so any formation energy below may be far too high, and any charge beyond those that were calculated is a guess. Started from the distortion around one of the defect's states, the perfect supercell falls by 0.90 eV in PBEsol, and each state's energy may hold a gain of that kind. The states that are counted give no level in the gap.", "At a charge of 0, its nearest P (at first 1.52 Å away) moves about 0.25 Å inwards.", "Formation energy, not settled: 3.29 eV with the Fermi level in mid-gap (3.29 eV at the valence-band top and 3.29 eV at the conduction-band bottom), under the conditions of growth that favour the defect most, with a chemical potential, counted from the element at 0 K, of −0.93 eV for O, in equilibrium with elemental Ag and solid AgInP₂O₇ from the Materials Project. By these energies the crystal can't form from O₂ at 1000 K and 1 bar (−1.10 eV for O), so, of the growths that its competing phases allow, the one that needs the least of that gas is taken, whether or not it is the best. These energies put the crystal 5 meV per atom above its competing phases, which is within the functional's error, so the chemical potentials are those at which those phases coexist.", "At a charge of +2 and +1 at least one starting structure didn't settle, or rearranged the whole cell, and is left out. It didn't settle on every site, so a lower one may have been missed. No run was made at a negative charge, since the search stops where PBEsol shows no level of the defect's own for more electrons, so such a state isn't ruled out.", "These further numbers aren't settled. A state at a charge of +2 isn't counted, since the whole cell rearranged. If it is counted, then by r²SCAN's own states, at +2 and 0, (+2/0) lies 1.44 eV below the conduction-band bottom. A rearranged cell's energy may include the 1.54 eV that the perfect supercell gains too. The formation energy in mid-gap is then 3.19 eV, under the conditions of growth that favour the defect most."]}, "run_times": {"this_property": ["Our DFT code, r²SCAN single point (14 atoms, 48 k-points): 7 s on 4 vCPUs (Intel Xeon).", "Our DFT code, HSE06 single point with band energies (14 atoms, 48 k-points, bands at 1 k-point): 34 s on 16 vCPUs (Intel Xeon).", "Our DFT code, r²SCAN single point with band energies (14 atoms, 147 k-points, bands at 4 k-points): 15 s on 4 vCPUs (Intel Xeon).", "Our DFT code, r²SCAN DFPT Γ-point phonons, permittivity and Born charges with their ground state (14 atoms, 84 k-points, 336-point k-mesh for the field's response in a reduced basis): 14 min on 16 vCPUs (Intel Xeon).", "pydefect, finite-size charge corrections, 8 runs: 2 to 4 s each on 4 vCPUs (AMD EPYC), summing to 23 s.", "Its runs, timed or not, include those on the perfect crystal, and any on an element, but not those behind its hull of competing phases."]}}